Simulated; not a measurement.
{"formula": "VFe2Ru", "space_group": "F-43m", "property": "Mössbauer parameters", "of": {"nucleus": "99Ru"}, "method": {"name": "r²SCAN", "program": "dft", "known_error": "In our tests its isomer shifts missed 11 measured ones by 0.06 mm/s on average, of a range of 1.9."}, "notes": ["The parameters are for atoms at rest. Velocities are for the γ ray of 89.4 keV.", "The hyperfine field rests on the calculated magnetic order, leaves out its orbital and dipolar parts, which can be as large, and isn't given as a value. In our tests on two oxides, with parallel spins, it was 0.9 and 2.9 times the measured one.", "The isomer shift is against Ru metal, from the density at the nucleus by a straight line that is fitted to the measured shifts of 11 sites. Four of those are complex ions, which we calculated in salts of our own choice.", "The remaining notes are on the crystal's structure and ground state.", "r²SCAN puts the magnetic metals Cr, Fe and Co too low in energy beside many of their compounds, so one that has been made can seem unstable, most of all where that element is among its competing phases.", "r²SCAN can give a metal moments that are too large, or that the real one lacks, and can choose the wrong order."], "caution": "The crystal's structure or ground state is in some doubt; see the notes after the results.", "values": {"sites": {"Ru": {"isomer_shift_mm_per_s": 0.07, "quadrupole_coupling_mm_per_s": 0, "contact_hyperfine_field_T": null}}}, "structure": {"cell": {"a": 5.872}, "sites": [["V", "4a", 0, 0, 0], ["Fe", "4b", 0.5, 0.5, 0.5], ["Fe", "4c", 0.25, 0.25, 0.25], ["Ru", "4d", 0.75, 0.75, 0.75]], "relaxed_in": "r²SCAN", "starting_structure": "a calculated one from the Open Quantum Materials Database"}, "ground_state": {"method": "r²SCAN", "program": "dft", "energy_above_hull_meV_per_atom": 36, "magnetic_order": "ferrimagnetic"}, "notes_on_the_results": {"notes": ["At Ru the calculation gives a contact hyperfine field of −42.4 T, counted as positive along the crystal's net spin moment.", "By Löwdin's projections, Ru's d orbitals hold 7.46 electrons. These counts move charge from anions to cations, so they compare only between sites with like neighbours, and to about 0.03 electron.", "The remaining notes are on the crystal's structure and ground state.", "The ground state leaves out spin–orbit coupling, which is strong on Ru, and can change or remove the moments, and with them the order and any gap."]}, "run_times": {"this_property": ["r²SCAN single point with electric field gradients (4 atoms, 27×27×27 k-mesh, spin-polarised): 68 s on 16 vCPUs (AMD EPYC).", "r²SCAN single point with electric field gradients (4 atoms, 20×20×20 k-mesh, spin-polarised): 1.9 min on 4 vCPUs (AMD EPYC).", "r²SCAN single point (4 atoms, 16×16×16 k-mesh, spin-polarised): 68 s on 4 vCPUs (AMD EPYC).", "Together these used 30 vCPU-minutes."]}}